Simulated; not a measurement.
{"title": "Selective deposition: MoCl₅ [molybdenum pentachloride] on a layer of the inhibitor aniline on bare NiSi(010), in the setting Pnma, whose b is the shortest axis", "layer": {"each_molecule_binds_by": "aniline → C₆H₆N* + H*", "molecules_in_the_full_cell": 4, "molecules_per_nm2": 3.5, "note": "The layer is taken as given here, whether or not it would form and last at a process's temperature."}, "notation": "A star marks what is bound to the surface, and an inhibitor's group is written as its formula in square brackets.", "series": [{"series": "Selective deposition: MoCl₅ [molybdenum pentachloride] on a layer of aniline on each surface", "what_changes": "the surface"}, {"series": "Selective deposition: each precursor on a layer of aniline on bare NiSi(010), in the setting Pnma, whose b is the shortest axis", "what_changes": "the precursor"}, {"series": "Selective deposition: MoCl₅ [molybdenum pentachloride] on a layer of each inhibitor on bare NiSi(010), in the setting Pnma, whose b is the shortest axis", "what_changes": "the inhibitor"}], "method": {"slab": "The slab was cut from the bulk crystal, with 5 atomic layers. The lowest 2 are held at the bulk's places. Learned potentials proposed the layer's packing. For this record DFT relaxed all but the 32 held atoms of the slab's 136 (Ni₄₀Si₄₀C₂₄H₂₈N₄), in a periodic cell of 10.18 by 11.09 Å at 90° (1.13 nm²) that is 27.5 Å high. Those atoms and that height are the full layer's.", "dft": "Plane-wave PAW DFT, with a cutoff of 510 eV (around which the plane waves fade out), a 2×2 mesh of k-points shifted from Γ by 0.5 and 0.5 of a step, Gaussian smearing of 0.2 eV and a dipole correction. Each gas is one molecule in a box, at the same cutoff. Structures were converged on r²SCAN+rVV10's own forces, to 0.05 eV/Å, or at worst 0.1, unless a doubt says otherwise, by our optimiser, in which a learned potential only chooses the next point. Each energy is then a single point with a search for lower electronic states, magnetic ones included. The values in optB88-vdW and rev-vdW-DF2 are such single points on r²SCAN+rVV10's structures, and not those methods' own minima or saddles.", "search": "The structures were proposed by the potential PET-MAD (PET-MAD-S 1.6, learned from r²SCAN without spin), with D3(BJ) added. For binding, the whole precursor was dropped on the layer from up to 32 starts, and the lowest were briefly annealed with the layer. A reaction's own start counts as bound too, unless the potential's way in to it has a hump that would hinder it. A lower start behind such a hump is noted, or listed as a reaction if it binds by over 1.8 eV. Each search's energies count from the lowest, in DFT, of a few forms of the layer alone, among them any lower one that it had itself made. These reactions were searched, unless a note says otherwise: the sort that is fastest on the clean face and up to two others, at the roomiest places that the layer leaves, and the likeliest of a few sorts of attack on the inhibitor. For each, the precursor was lowered into the layer from up to 32 starts, held with its bonds half made, and annealed. The lowest structures were climbed to saddles, or scanned along those bonds. Where the top was low, the precursor was also drawn back out by stages, to look for a higher point on its way in. DFT then converged the best path's top and its products, but didn't follow the path between them. A saddle has a negative curvature in DFT along the reacting bonds, and may have soft unstable motions besides. Where none was reached, the top is a structure that springs held, without the springs' energy, which can lie above or below the true saddle. Where the way in has a top too, the values are for the one whose free energy at 500 K is estimated to be higher, and each rate takes whichever is higher by its own method and temperature. A second learned potential also annealed some of the best structures, and its structure is used where DFT found that clearly lower. A lower pose or path, or another reaction altogether, may exist.", "states": "All of these are r²SCAN+rVV10's, unless a key names another method. An atom's number is its place in the cell, and a bonded neighbour is any atom within about 1.3 times the sum of the covalent radii, which at a saddle can be a mere contact. Energies count from the surface before the step, with any arriving gas far away. Atoms' moments are Hirshfeld's. The dipole is the whole cell's, and is positive where its positive end is on top. The room above a site is the mean distance to the inhibitors' nearest heavy atom from points 1.5, 3 and 4.5 Å above it, each counted up to 6 Å. Positions are those of the precursor and the atoms that hold it, with the vacuum along +z.", "rates": "Rates are by transition-state theory, from each named method's energies on r²SCAN+rVV10's structures, with a value for each temperature. The spread is the range of the methods' logarithms. rev-vdW-DF2 and optB88-vdW are close kin, so their agreement shows little. Gases are ideal, with their translation, rigid rotation, symmetry number and spin. Vibrations from the clean face are r²SCAN+rVV10's harmonic ones for the same sort of state without the inhibitor, so they leave out any entropy that crowding takes. Estimated vibrations come from a rule of ours, which turns a gas's rigid motions into soft vibrations and is fitted to calculated ones, so their prefactors are only typical ones. On 919 calculated states, most of them outside that fit, it misses the free energy's thermal part by 12% on average (about 13-fold in a rate at 280 °C), and by far more with bulky ligands, so it's shifted to match a like calculated state where there is one. Every site is taken to cover 0.2 nm², to match the calculated one, to ignore its neighbours and to trap each molecule that strikes it while it's empty. Desorption follows from that by detailed balance. “At once” marks a constant over kT/h, about 10¹³ s⁻¹, where this theory fails and no spread is given. A reaction's rate is how fast an unreacted site is converted for good, if that were its only reaction. A product can fall back until its by-product leaves, or until a further step uses it up, which is assumed to take a second. Only the time that a site spends unreacted is counted, so a rate can exceed that step's. The rate includes the wait for a molecule, so it can't exceed the collisions, and methods that all reach that limit may still differ on the barrier. Tunnelling, other conformers and a weakly bound molecule's free gliding are left out, so the spread isn't the whole error. These are single steps on an ideal face, and not rates of growth."}, "known_errors": ["This method's transition states missed our check against measurements: r²SCAN+rVV10 put 18 of 19, mostly of small molecules on silicon and metals, lower against the gas than experiments do, and was off by 0.38 eV on average (76% of their mean size, or 3.7 decades in a rate at 250 °C), and rev-vdW-DF2 by 0.30 eV (59%). A second check judged r²SCAN+rVV10's mean errors by pass marks that we fixed beforehand. Its measurements are mostly of small molecules, and its desorptions mostly of weakly bound ones, near 200 K. The 55 free-energy barriers to desorption from metals were 22% off, mostly too high, which passes, but is no better than guessing one value for all (rev-vdW-DF2 was 30% off, mostly too low, and misses). Without Au and Ag r²SCAN+rVV10's error is 32%, which would miss. The 31 on bare oxides and graphite were 18% off, which passes (rev-vdW-DF2 was 29% off, and misses). The 20 prefactors of desorption were 1.5 decades off, mostly too high, which only just passes, but is no better than guessing one value for all. The 16 free-energy barriers to a first reaction on metals were 26% off, mostly too low, which misses (rev-vdW-DF2 was 26% off, mostly too low, and misses). The 14 free-energy barriers to a layer's decomposition on metals were 51% off, mostly too high, which misses, and is no better than guessing one value for all (rev-vdW-DF2 was 50% off, and misses). The worst was four times too high, in a perfect layer that left its fragments no free site, and 3 more layers gave no value. The 10 chances that a precursor reacts at a collision were 4.2 decades off, too high in 8, which misses, and is no better than guessing one value for all (rev-vdW-DF2 was 4.0 decades off, too high in 8, and misses). About half of those references are our estimates from the dose that saturates a face, whereas the calculation is for its best site. The 12 chances that H₂ or CH₄ reacts at a collision with a metal were 1.6 decades off, too high in 12, which passes (rev-vdW-DF2 was 1.0 decades off, too high in 10, and passes). The 43 full layers' densities were 27% off, which misses. On metals the outcome was right for 42 of 43 molecules that react on heating, and 18 of 27 that leave whole, which misses. Another 5 of its slowest cases hadn't ended. No rate was checked for a precursor of Mo, Ru or Hf, on a native oxide, or for any precursor on a layer.", "The layer is one packing in a small periodic cell, on an ideal slab, and a missing molecule repeats in every cell. A real layer has a range of gaps, and boundaries and dirt, and can spread aside to make room. A co-reactant can also change it, as by hydrolysing a silane's remaining ligands. So these numbers don't say whether a real film grows. No barrier in a layer has been checked against a measurement.", "Forty cases on layers were searched again, from another seed and with twice the effort. In r²SCAN+rVV10, 76 bound states moved by 0.06 eV on average (5% of the binding), and three were lower by 0.2 to 0.9 eV. 126 reactions' tops moved by 0.15 eV (13% of their mean distance from the gas's level): 12 were lower by 0.2 to 1.3 eV, and 14 higher by 0.2 to 1.0. So the fastest rate at 250 °C moved over a hundredfold on 17 of 75 faces. Both searches share their potentials and their rules for sites, and can miss the same path.", "Outside the rates, energies are electronic ones, extrapolated to no smearing, with no zero-point, thermal or entropy terms and no spin–orbit coupling. They hold for this slab and coverage, and the slab's size wasn't varied for this case.", "These are calculated steps on ideal slabs, and no forecast of whether or where a film grows, even where the methods agree. A rule that we built on such steps called 22 of 50 published cases of selective deposition rightly (44%), where always saying “no selectivity” gets 25.", "The NiSi(010) slab isn't in its lowest form. The values here count from the slab as it was prepared, unless they say otherwise. We didn't test whether a state has taken a lower form."], "on_the_full_layer": {"the_layer_alone": {"room_above_the_roomiest_site_Å": 2.4, "work_function_eV": 3.87, "dipole_e_Å": 0.69}, "binding": {"doubts": ["Some of these results are doubtful; see the notes after them."], "value": {"quantity": "adsorption energy of the whole precursor, which is negative where it binds", "eV": {"r²SCAN+rVV10": -1.58, "optB88-vdW": -1.56, "rev-vdW-DF2": -1.28}, "agreement": "The slab's 3 methods with dispersion agree on the sign, and span 0.30 eV, or 19% of r²SCAN+rVV10's value."}, "held_by": "the charge that it has traded with the surface, with hydrogen bonding of its Cl to an inhibitor's H", "shortest_distances_Å": {"its Cl to an inhibitor's H": 2.56}, "height_of_its_Mo_above_the_undisturbed_layer's_highest_heavy_atom_Å": 0.8, "bader_charge_of_the_bound_molecule_e": -0.68, "notes_on_the_results": {"doubts": ["The bound precursor is partly or wholly an ion, with no bond to the face or the layer. Such ions repel, so this binding holds only for about one to a cell, and doesn't show that they would fill the sites. No hybrid checked that transfer of charge, which semilocal functionals tend to overstate."]}}, "reactions": [{"sort": "scission of its Mo–Cl bond", "equation": "MoCl₅ → MoCl₄* + Cl*"}, {"sort": "an attack at the inhibitor's own N–H", "equation": "[C₆H₅N]H* + MoCl₅ → [C₆H₅N]MoCl₄* + HCl", "outcome": "DFT converged a saddle. On the way in between the inhibitors, the potential found no hump that lay above both its own top of the reaction and a level 1.1 eV under the gas.", "doubts": ["Some of these results are doubtful; see the notes after them."], "values": [{"quantity": "energy of the saddle, from the layer and the gas apart", "eV": {"r²SCAN+rVV10": -0.04, "optB88-vdW": 0.0, "rev-vdW-DF2": 0.21}, "agreement": "The slab's 3 methods with dispersion disagree on the sign, and span 0.25 eV, about a value near zero."}, {"quantity": "barrier, from the bound precursor to the saddle", "eV": {"r²SCAN+rVV10": 1.54, "optB88-vdW": 1.56, "rev-vdW-DF2": 1.49}, "agreement": "The slab's 3 methods with dispersion span 0.07 eV, or 5% of r²SCAN+rVV10's value."}, {"quantity": "reaction energy with its last product in the gas, from the layer and the gas apart", "eV": {"r²SCAN+rVV10": 0.22, "optB88-vdW": 0.23, "rev-vdW-DF2": 0.4}, "agreement": "The slab's 3 methods with dispersion agree on the sign, and span 0.18 eV, or 82% of r²SCAN+rVV10's value."}], "states": [{"state": "the reaction's top", "energy_eV": -0.04, "lengths_Å": {"H88–Cl138": 1.31, "Mo137–N81": 2.01, "N81–H88": 2.17, "Mo137–Cl138": 3.75}, "height_of_its_Mo_above_the_undisturbed_layer's_highest_heavy_atom_Å": -1.5, "bonded_neighbours_Å": {"N81": "C82 1.44, Si76 1.78, Mo137 2.01", "H88": "Cl138 1.31", "Mo137": "N81 2.01, Cl142 2.25, Cl141 2.30, Cl139 2.39, Cl140 2.42, C82 2.51", "Cl138": "H88 1.31, Ni67 2.37"}, "bader_charges_e": {"N81": -1.52, "H88": 0.36, "Mo137": 1.91, "Cl138": -0.35}, "moments_muB": {"cell": 1.76, "N81": 0.0, "H88": 0.0, "Mo137": 1.42, "Cl138": 0.0}, "work_function_eV": 5.04, "dipole_e_Å": -0.04}, {"state": "the surface without what leaves", "energy_eV": 0.22, "lengths_Å": {"Mo137–N81": 1.98}, "height_of_its_Mo_above_the_undisturbed_layer's_highest_heavy_atom_Å": -1.5, "bonded_neighbours_Å": {"N81": "C82 1.44, Si76 1.79, Mo137 1.98", "Mo137": "N81 1.98, Cl142 2.25, Cl141 2.32, Cl139 2.36, Cl140 2.43, C82 2.48"}, "bader_charges_e": {"N81": -1.49, "Mo137": 1.94}, "moments_muB": {"cell": 1.63, "N81": -0.01, "Mo137": 1.34}, "work_function_eV": 5.16, "dipole_e_Å": -0.12}], "notes_on_the_results": {"doubts": ["Its saddle wasn't followed down to the reactants and the products.", "In the learned potential its products didn't keep the equation's bonds while they lay together on the surface, so only their energy apart is given."]}}], "note_on_the_rates": "They have each molecule wait as the bound ion, whose coverage isn't known. For the gas meeting an empty site, which is an upper limit, the fastest has a log10 rate of -0.1 per site per second at 250 °C in r²SCAN+rVV10.", "rates": {"celsius": [250, 400, 550], "gas_pressure_Pa": 10, "log10_collisions_with_a_site_per_second": [4.1, 4.1, 4.0], "the_whole_molecule": {"vibrations": "estimated", "entropy_of_adsorption_J_per_mol_K_at_400_C_and_1_bar": -172, "desorption": {"log10_prefactor_per_second_at_400_C": 16.8, "arrhenius_activation_energy_eV_at_400_C": {"r²SCAN+rVV10": 1.43, "rev-vdW-DF2": 1.14, "optB88-vdW": 1.41}, "log10_rate_constant_per_second": {"r²SCAN+rVV10": [3.0, 6.1, 8.1], "rev-vdW-DF2": [5.9, 8.3, 9.9], "optB88-vdW": [3.2, 6.3, 8.2], "spread": [2.9, 2.2, 1.8]}}, "log10_share_of_sites_taken_if_it_did_not_react": {"r²SCAN+rVV10": [0.0, -2.0, -4.0], "rev-vdW-DF2": [-1.7, -4.2, -5.8], "optB88-vdW": [0.0, -2.2, -4.1], "spread": [1.7, 2.2, 1.8]}}, "reactions": [{"equation": "MoCl₅ → MoCl₄* + Cl*"}, {"equation": "[C₆H₅N]H* + MoCl₅ → [C₆H₅N]MoCl₄* + HCl, where the inhibitor's group is in square brackets", "vibrations": "estimated", "over_its_transition_state_from_the_bound_molecule": {"log10_prefactor_per_second_at_400_C": 12.5, "arrhenius_activation_energy_eV_at_400_C": {"r²SCAN+rVV10": 1.55, "rev-vdW-DF2": 1.5, "optB88-vdW": 1.56}, "log10_rate_constant_per_second": {"r²SCAN+rVV10": [-2.3, 1.0, 3.1], "rev-vdW-DF2": [-1.9, 1.3, 3.4], "optB88-vdW": [-2.5, 0.8, 3.0], "spread": [0.6, 0.5, 0.4]}}, "log10_chance_that_a_colliding_molecule_reacts_before_it_leaves": {"r²SCAN+rVV10": [-5.4, -5.2, -5.0], "rev-vdW-DF2": [-7.7, -7.0, -6.5], "optB88-vdW": [-5.7, -5.5, -5.2], "spread": [2.3, 1.8, 1.5]}, "log10_rate_per_site_per_second_if_it_were_the_only_reaction": {"r²SCAN+rVV10": [-2.4, -1.1, -1.0], "rev-vdW-DF2": [-3.6, -2.9, -2.5], "optB88-vdW": [-2.6, -1.4, -1.2], "spread": [1.2, 1.8, 1.5]}}]}}, "on_the_layer_with_one_molecule_missing": {"the_layer_alone": {"room_above_the_roomiest_site_Å": 3.5, "work_function_eV": 3.92, "dipole_e_Å": 0.65}, "binding": {"value": {"quantity": "adsorption energy of the whole precursor, which is negative where it binds", "eV": {"r²SCAN+rVV10": -2.66, "optB88-vdW": -2.25, "rev-vdW-DF2": -2.03}, "agreement": "The slab's 3 methods with dispersion agree on the sign, and span 0.63 eV, or 24% of r²SCAN+rVV10's value."}, "held_by": "bonding of its Cl to the face's Si, bonding of its Cl to the face's Ni and hydrogen bonding of its Cl to an inhibitor's H", "shortest_distances_Å": {"its Cl to the face's Ni": 2.35, "its Cl to the face's Si": 2.19}, "height_of_its_Mo_above_the_undisturbed_layer's_highest_heavy_atom_Å": -1.5, "bader_charge_of_the_bound_molecule_e": -1.38}, "reactions": [{"sort": "scission of its Mo–Cl bond", "equation": "MoCl₅ → MoCl₄* + Cl*", "outcome": "Its products didn't keep their bonds as DFT relaxed them."}], "not_searched": ["No further reaction was searched, since in the learned potential the precursor reacts freely with the face itself."], "rates": {"celsius": [250, 400, 550], "gas_pressure_Pa": 10, "log10_collisions_with_a_site_per_second": [4.1, 4.1, 4.0], "the_whole_molecule": {"vibrations": "estimated", "entropy_of_adsorption_J_per_mol_K_at_400_C_and_1_bar": -185, "desorption": {"log10_prefactor_per_second_at_400_C": 17.5, "arrhenius_activation_energy_eV_at_400_C": {"r²SCAN+rVV10": 2.51, "rev-vdW-DF2": 1.89, "optB88-vdW": 2.1}, "log10_rate_constant_per_second": {"r²SCAN+rVV10": [-6.7, -1.3, 2.1], "rev-vdW-DF2": [-0.7, 3.4, 6.0], "optB88-vdW": [-2.8, 1.8, 4.6], "spread": [6.0, 4.7, 3.9]}}, "log10_share_of_sites_taken_if_it_did_not_react": {"r²SCAN+rVV10": [0.0, 0.0, 0.0], "rev-vdW-DF2": [0.0, -0.1, -1.9], "optB88-vdW": [0.0, 0.0, -0.7], "spread": [0.0, 0.1, 1.9]}}}, "notes_on_the_results": {"doubts": ["No reaction with lasting products was found, which doesn't show that there is none."]}}, "notes_on_the_results": {"doubts": ["This five-layer slab takes a (1×2) distortion of up to 0.5 Å, which is calculated and not a measured one, and an adsorbate can change it."]}, "run_times": ["annealing of the layer with the learned potential PET-MAD and D3(BJ), 2 runs (122 to 136 atoms): 263 to 279 s each on 16 vCPUs (AMD EPYC).", "search for the precursor's poses on the layer with the learned potential PET-MAD and D3(BJ), 2 runs (128 to 142 atoms): 488 to 523 s each on 16 vCPUs (AMD EPYC).", "search for the precursor's reaction in the layer with the learned potential PET-MAD and D3(BJ), 3 runs (128 to 142 atoms): 1,128 to 1,893 s each on 16 vCPUs (AMD EPYC).", "r²SCAN+rVV10 relaxation of a molecule in the DFT code, with the learned potential PET-MAD choosing the steps, 2 runs (2 to 6 atoms): 12 to 102 s each on 8 vCPUs (AMD EPYC).", "r²SCAN+rVV10 single point of a molecule in the DFT code, with a search for lower electronic states, 2 runs (2 to 6 atoms): 12 to 49 s each on 8 vCPUs (AMD EPYC).", "r²SCAN+rVV10 relaxation, with the learned potential PET-MAD choosing the steps, 11 runs (122 to 142 atoms): 54 to 1,559 s each on 16 vCPUs (AMD EPYC, Intel Xeon).", "anneals by molecular dynamics, and relaxations with a learned potential, and not DFT, 7 runs (128 to 142 atoms): 41 to 96 s each on one shared H100.", "r²SCAN+rVV10 single point, with a search for lower electronic states, 10 runs (122 to 142 atoms): 295 to 818 s each on 16 vCPUs (AMD EPYC, Intel Xeon).", "r²SCAN+rVV10 search for a saddle in the DFT code, with the learned potential PET-MAD choosing the steps, 4 runs (128 to 142 atoms): 527 to 2,366 s each on 16 vCPUs (AMD EPYC, Intel Xeon).", "rev-vdW-DF2 single point, with a search for lower electronic states, 10 runs (122 to 142 atoms): 193 to 520 s each on 16 vCPUs (AMD EPYC, Intel Xeon).", "optB88-vdW single point, with a search for lower electronic states, 10 runs (122 to 142 atoms): 207 to 557 s each on 16 vCPUs (AMD EPYC, Intel Xeon).", "rev-vdW-DF2 single point of a molecule in the DFT code, with a search for lower electronic states, 2 runs (2 to 6 atoms): 10 to 35 s each on 8 vCPUs (AMD EPYC).", "optB88-vdW single point of a molecule in the DFT code, with a search for lower electronic states, 2 runs (2 to 6 atoms): 10 to 52 s each on 8 vCPUs (AMD EPYC)."]}